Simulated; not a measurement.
{"formula": "PbHgPuBr6", "space_group": "P312", "property": "refractive index and optical absorption", "method": {"name": "r²SCAN+rVV10 by independent particles, moved to HSE06's gap, without excitons, local fields, phonons or spin–orbit coupling", "program": "dft", "known_error": "In our test on PbTe, whose gap spin–orbit coupling nearly closes, this method falsely made it a solar cell of 28% efficiency."}, "notes": ["Spin–orbit coupling, which is left out, splits a partly filled f shell, and may change the gap and this spectrum markedly.", "The onsets share the error of HSE06's gap. We have no test on such magnets, and in our tests on four magnetic dioxides of actinides HSE06 missed the measured gap by 0.3 eV on average.", "The remaining notes are on the crystal's structure and ground state.", "A partly filled 5f shell has several states in r²SCAN, and a calculation can end in one that is up to 0.1 eV per atom above the lowest, with another gap and another ranking of the magnetic orders.", "r²SCAN puts the filled 5f levels of plutonium too high and the empty ones too low, so the real gap may be much wider than r²SCAN's, as it was by 1.5 to 2 eV in our tests of three dioxides.", "The ground state's two gaps alone don't show whether spin–orbit coupling has inverted the bands.", "With spin–orbit coupling a gap in r²SCAN+rVV10 is usually too narrow, unless the bands are inverted, so it needn't be nearer the real one than the gap without.", "r²SCAN+rVV10 can choose the wrong magnetic order, or give one to a crystal that really has none."], "caution": "Some of these results are doubtful; see the notes after them.", "values": {"refractive_index_at_long_wavelengths": 2.39, "electronic_permittivity": 5.73, "refractive_index_at_589_nm": 1.85, "refractive_index_at_589_nm_by_polarisation": {"across c": 1.87, "along c": 1.79}, "birefringence_at_long_wavelengths": 0.141, "birefringence_at_589_nm": 0.236, "abbe_number": null, "onset_of_direct_absorption_at_1_per_μm_eV": 1.0, "onset_above_band_gap_eV": 0.24, "onset_of_direct_absorption_at_10_per_μm_eV": 1.04, "direct_absorption_at_589_nm_per_μm": 4.3, "efficiency_of_an_ideal_solar_cell_0.5_μm_thick_by_direct_absorption_percent": 19.7}, "structure": {"cell": {"a": 7.489, "c": 6.529}, "sites": [["Pb", "1a", 0, 0, 0], ["Hg", "1d", "1/3", "2/3", 0.5], ["Pu", "1e", "2/3", "1/3", 0], ["Br", "6l", 0.348, 0.0246, 0.7471]], "relaxed_in": "r²SCAN+rVV10", "starting_structure": "a calculated one from the Alexandria database"}, "ground_state": {"method": "r²SCAN+rVV10", "program": "dft", "energy_above_hull_meV_per_atom": 144, "magnetic_order": "antiferromagnetic", "kind_of_order_is_decided_in_this_method": false}, "notes_on_the_results": {"notes": ["Spin–orbit coupling takes much of r²SCAN+rVV10's gap, so this spectrum, which lacks it, may be far from the real one.", "Every transition is moved up by 0.59 eV, which makes the least direct gap 1.00 eV, as in HSE06. The band gap in HSE06 is 0.75 eV, and without phonons nothing is absorbed between the two.", "The transition across r²SCAN+rVV10's least direct gap is weak: its Kane energy 2|p|²/m is 0.09 eV, as a mean over polarisations (0.10 across c and 0.09 along c). No transition at that point up to 3.0 eV higher has a mean Kane energy of 1 eV. But absorption is strong just above that gap, so the transition across the least direct gap doesn't describe the edge.", "Up to 8 eV, the mean ε₂, smoothed by 0.1 eV, has 5 peaks, of which the lowest in energy and the most prominent are 4.2 at 1.1 eV, 2.1 at 1.6 eV, 3.6 at 4.0 eV and 6.7 at 6.1 eV.", "Light of 589 nm lies above the direct gap, so the index there is the real part of a complex one, which we haven't tested and which can change fast with the wavelength. The mean index rises by 0.1594 from 656 to 486 nm, for an Abbe number of 5.4, which doesn't count, since the crystal absorbs at or near those wavelengths.", "Sunlight (AM1.5G) offers 57.5 mA/cm² above the band gap of 0.75 eV, of which a film 500 nm thick on a mirror, with no reflection at its front, absorbs 45.8 by direct transitions. With only the radiative loss of a perfect absorber with that gap, a film's efficiency would be 19.7%. That is as uncertain as the absorption near the edge.", "The shift exceeds the gap that it corrects, so the strength of the absorption near the edge is uncertain. Where that absorption is strong, the index is uncertain too, even at long wavelengths. In a magnet one shift for all transitions is crude, and those within an ion's own shell, which colour many such crystals, are missing. Its magnetic order, with its orbitals, has less symmetry than the given structure, and so adds to any difference between polarisations. Domains, or warmth, would average that part out. With Pb and Pu, spin–orbit coupling could lower the edge by anything from almost nothing to about 1.2 eV, and no value from this spectrum is corrected for that. If p, d or f levels of Pb, Hg and Pu form a band edge, spin–orbit coupling mixes them, which can brighten a weak or forbidden transition, though not one that parity forbids. r²SCAN+rVV10 misplaces the f levels of Pu, so the transitions from or to them are unreliable.", "The order of its spins splits polarisations that the given structure makes alike, so the spread of the onsets is unsure, and the birefringence may owe something to that order.", "The remaining notes are on the crystal's structure and ground state.", "The crystal's relaxation moved far from the starting structure.", "The ground state's moments on plutonium are the spins alone, without the orbital moments that spin–orbit coupling brings. The real moments on plutonium, and their order, may be quite different, or they may vanish.", "The magnetic order is undecided, since the states that were compared may fill their orbitals differently.", "In its magnetic order, a distortion strains the crystal by up to 0.8% and shifts atoms by up to 0.05 Å, which is averaged out in the structure that is given."]}, "run_times": {"this_property": ["HSE06 single point with band energies, 3 runs (18 atoms, 12 k-points, spin-polarised): from 8.3 min (bands at 7 k-points) to 14 min (bands at 5 k-points) on 32 vCPUs (AMD EPYC), summing to 33 min.", "PBEsol+U single point, 3 runs (18 atoms, 4 k-points, spin-polarised): 8 to 35 s each on 4 vCPUs (AMD EPYC), summing to 58 s.", "PBEsol+U search for the lowest filling of the orbitals (18 atoms, 4 k-points, spin-polarised, light settings): 59 s on 4 vCPUs (AMD EPYC).", "HSE06 single point with band energies, with its SCF unconverged (18 atoms, 12 k-points, bands at 7 k-points, spin-polarised): 58 s on 32 vCPUs (AMD EPYC).", "r²SCAN+rVV10 single point with independent-particle optics, 2 runs (18 atoms, 64 k-points, spin-polarised): 1.8 min (1 k-point for the optics, 49 empty bands) and 25 min (132 empty bands, k·p interpolation between the k-points) on 16 vCPUs (AMD EPYC).", "Together these used 26 vCPU-hours."]}}